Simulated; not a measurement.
{"series": "Quadrupole couplings: single H atoms in oxygen vacancies in amorphous In–Ga–Zn oxide (In:Ga:Zn = 10:1:1)", "what_changes": "the site", "about": "These values are gathered from the members' own records, and the series may have further members that aren't given here. A pair of members is compared in the methods that have both. The methods disagree on it if two put it in opposite orders, each by more than any stated margin, and it's otherwise too close to tell if one is within that margin. Signs are counted likewise. A percentage is null where the mean size is within the margin. Agreement between methods doesn't show that they're right.", "quantities": [{"quantity": "the size of ⁷¹Ga's C_Q at a metal with a share of the trapped electrons at charge −1 (with two electrons trapped on metals), in MHz", "methods_and_checks": ["Plane-wave PAW DFT in VASP 6.6.1, with the potentials In_d, Ga_d_GW, Zn, O and H, at 450 eV, in a periodic amorphous cell of about 72 metal atoms, made self-consistent at the one k-point (¼, ¼, ¼). Each run begins with a rough one in PBEsol, which in a charged cell gives a BRMIX warning, as it starts from neutral atoms. Every run is a single point at a structure that r²SCAN relaxed in our DFT code, in a cell that a learned potential had quenched. A defect's structure is a minimum from a search about one site. It needn't be the lowest there, nor its charge the stable one. The cell has one defect for about 100 O, and a uniform background cancels any charge. Its O are matched to the perfect film's by the least movement, which also names any vacant site, and a distance from the defect is from the nearest of that site and its H. r²SCAN and LAK are meta-GGAs, and HSE06 is a screened hybrid. A quadrupole coupling, as NMR sees it, is C_Q = eQV_zz/h, where V_zz is the largest principal value in size of the electric field gradient at the nucleus, with the atoms at rest and no spin. η is that tensor's asymmetry, from 0 to 1, and near 1 the sign of C_Q means little. Phys. 116, 1328, 2018), the last good to 8%. The cores are frozen, so their polarisation is left out. The atoms described are any H, any hydroxyl's O, the nearest metal to any H on metal and, where electrons are trapped, the nearby metal or pair of metals whose spheres gain most s electrons in r²SCAN. Beside an H, those must also match the metals that hold the electrons in our DFT code. If that leaves no O or no metal, the most changed one is added, which is that within 4 Å whose 1s level the defect moves most, up or down. In, Ga and Zn count as bonded to O within 2.65, 2.35 and 2.5 Å, and to H within 2.45, 2.2 and 2.25, and H to O within 1.3. Against PySCF's r²SCAN with all electrons in 11 small molecules, the gradients at In, Ga and Zn were on average 10 to 12% too small with the usual potentials, and 2 to 4% with semicore ones, which free the next s and p shells. With either they were about 4% too small at O, and 3% too large at H. In four cells of amorphous InGaZnO₄, semicore potentials raised In's by 10%, Ga's by 9% and Zn's by 4%. No value here is corrected for that. In five defects' cells with the usual potentials, a cutoff of 600 eV or four k-points moved an element's in r²SCAN by under 1% on average. No larger cell was tried, and no second code has repeated a film. Against seven measured couplings of Zn, Ga and O in crystalline oxides and hydroxides, r²SCAN's median miss was 20%, which misses our bar of 15%, LAK's 20% and HSE06's 18%. r²SCAN's were 20 to 26% too small at three Ga, 43% at the one Zn, and up to 17% too large at three O. With semicore potentials, which we tried afterwards, its median miss was 18%. We found none at In or H, or in a film."], "members": [{"member": "cell 1, site 130, Ga 60 (3 O)", "note": "Its form is shallow in r²SCAN, and may ionise in a larger cell. Its form lies over another that a wider search found at its site. Its form is of a sort that in HSE06 is almost never as stable as charge +1, except in Ga-rich films with no In.", "r²SCAN": 12.9, "LAK": 12.6, "HSE06": 13.1}, {"member": "cell 2, site 94, Ga 60 (2 O)", "note": "Its form is shallow in r²SCAN, and may ionise in a larger cell. Its form leaves a lasting rearrangement of the film. Its form lies over another that a wider search found at its site. Its form is of a sort that in HSE06 is almost never as stable as charge +1, except in Ga-rich films with no In.", "r²SCAN": 52.4, "LAK": 53.3, "HSE06": 53.3}, {"note": "Its form is of a sort that in HSE06 is almost never as stable as charge +1, except in Ga-rich films with no In.", "r²SCAN": 13.8, "LAK": 13.3, "HSE06": 14.5}, {"member": "cell 5, site 95, Ga 60 (3 O)", "note": "Its form is shallow in r²SCAN, and may ionise in a larger cell. Its form lies over another that a wider search found at its site. Its form is of a sort that in HSE06 is almost never as stable as charge +1, except in Ga-rich films with no In.", "r²SCAN": 16.7, "LAK": 17.8, "HSE06": 17.3}, {"note": "Its form is shallow in r²SCAN, and may ionise in a larger cell. Its form leaves a lasting rearrangement of the film. Its form lies over another that a wider search found at its site. Its form is of a sort that in HSE06 is almost never as stable as charge +1, except in Ga-rich films with no In.", "r²SCAN": 17.8, "LAK": 19.6, "HSE06": 18.9}, {"member": "cell 6, site 79, Ga 63 (4 O)", "note": "Its form is shallow in r²SCAN, and may ionise in a larger cell. Its form leaves a lasting rearrangement of the film. Its form lies over another that a wider search found at its site. Its form is of a sort that in HSE06 is almost never as stable as charge +1, except in Ga-rich films with no In.", "r²SCAN": 15.3, "LAK": 13.9, "HSE06": 15.2}, {"member": "cell 7, site 116, Ga 62 (3 O)", "note": "Its form is of a sort that in HSE06 is almost never as stable as charge +1, except in Ga-rich films with no In. Its form relaxes to another structure in HSE06.", "r²SCAN": 16.4, "LAK": 18.2, "HSE06": 17.1}], "agreement": {"margin": 0.2, "all methods": {"on_each_member's_sign": {"agree": 7, "disagree": 0}, "on_each_pair's_order": {"agree": 20, "disagree": 1}}, "LAK against r²SCAN": {"on_each_member's_sign": {"agree": 7, "disagree": 0}, "on_each_pair's_order": {"agree": 20, "disagree": 1}, "mean_difference": 0.486, "mean_absolute_difference_as_percent_of_the_mean_size": 5.4, "mean_absolute_difference_in_changes_between_members_as_percent_of_their_mean_size": 12.2}, "HSE06 against r²SCAN": {"on_each_member's_sign": {"agree": 7, "disagree": 0}, "on_each_pair's_order": {"agree": 20, "disagree": 0, "too_close_to_tell": 1}, "mean_difference": 0.586, "mean_absolute_difference_as_percent_of_the_mean_size": 3.0, "mean_absolute_difference_in_changes_between_members_as_percent_of_their_mean_size": 4.0}}}, {"quantity": "the size of ²H's C_Q at an H on metal at charge −1 (with two electrons trapped on metals), in MHz", "methods_and_checks": ["Plane-wave PAW DFT in VASP 6.6.1, with the potentials In_d, Ga_d_GW, Zn, O and H, at 450 eV, in a periodic amorphous cell of about 72 metal atoms, made self-consistent at the one k-point (¼, ¼, ¼). Each run begins with a rough one in PBEsol, which in a charged cell gives a BRMIX warning, as it starts from neutral atoms. Every run is a single point at a structure that r²SCAN relaxed in our DFT code, in a cell that a learned potential had quenched. A defect's structure is a minimum from a search about one site. It needn't be the lowest there, nor its charge the stable one. The cell has one defect for about 100 O, and a uniform background cancels any charge. Its O are matched to the perfect film's by the least movement, which also names any vacant site, and a distance from the defect is from the nearest of that site and its H. r²SCAN and LAK are meta-GGAs, and HSE06 is a screened hybrid. A quadrupole coupling, as NMR sees it, is C_Q = eQV_zz/h, where V_zz is the largest principal value in size of the electric field gradient at the nucleus, with the atoms at rest and no spin. η is that tensor's asymmetry, from 0 to 1, and near 1 the sign of C_Q means little. Phys. 116, 1328, 2018), the last good to 8%. The cores are frozen, so their polarisation is left out. The atoms described are any H, any hydroxyl's O, the nearest metal to any H on metal and, where electrons are trapped, the nearby metal or pair of metals whose spheres gain most s electrons in r²SCAN. Beside an H, those must also match the metals that hold the electrons in our DFT code. If that leaves no O or no metal, the most changed one is added, which is that within 4 Å whose 1s level the defect moves most, up or down. In, Ga and Zn count as bonded to O within 2.65, 2.35 and 2.5 Å, and to H within 2.45, 2.2 and 2.25, and H to O within 1.3. Against PySCF's r²SCAN with all electrons in 11 small molecules, the gradients at In, Ga and Zn were on average 10 to 12% too small with the usual potentials, and 2 to 4% with semicore ones, which free the next s and p shells. With either they were about 4% too small at O, and 3% too large at H. In four cells of amorphous InGaZnO₄, semicore potentials raised In's by 10%, Ga's by 9% and Zn's by 4%. No value here is corrected for that. In five defects' cells with the usual potentials, a cutoff of 600 eV or four k-points moved an element's in r²SCAN by under 1% on average. No larger cell was tried, and no second code has repeated a film. Against seven measured couplings of Zn, Ga and O in crystalline oxides and hydroxides, r²SCAN's median miss was 20%, which misses our bar of 15%, LAK's 20% and HSE06's 18%. r²SCAN's were 20 to 26% too small at three Ga, 43% at the one Zn, and up to 17% too large at three O. With semicore potentials, which we tried afterwards, its median miss was 18%. We found none at In or H, or in a film."], "members": [{"note": "Its form is shallow in r²SCAN, and may ionise in a larger cell. Its form lies over another that a wider search found at its site. Its form is of a sort that in HSE06 is almost never as stable as charge +1, except in Ga-rich films with no In.", "r²SCAN": 0.056, "HSE06": 0.057}, {"note": "Its form is shallow in r²SCAN, and may ionise in a larger cell. Its form is of a sort that in HSE06 is almost never as stable as charge +1, except in Ga-rich films with no In.", "LAK": 0.064, "HSE06": 0.063}, {"note": "Its form is shallow in r²SCAN, and may ionise in a larger cell. Its form lies over another that a wider search found at its site. Its form is of a sort that in HSE06 is almost never as stable as charge +1, except in Ga-rich films with no In.", "r²SCAN": 0.054, "LAK": 0.056, "HSE06": 0.055}, {"note": "Its form is shallow in r²SCAN, and may ionise in a larger cell. Its form is of a sort that in HSE06 is almost never as stable as charge +1, except in Ga-rich films with no In.", "r²SCAN": 0.049, "LAK": 0.05, "HSE06": 0.05}, {"note": "Its form is shallow in r²SCAN, and may ionise in a larger cell. Its form is of a sort that in HSE06 is almost never as stable as charge +1, except in Ga-rich films with no In.", "r²SCAN": 0.039, "LAK": 0.04, "HSE06": 0.04}, {"note": "Its form is shallow in r²SCAN, and may ionise in a larger cell. Its form leaves a lasting rearrangement of the film. Its form lies over another that a wider search found at its site. Its form is of a sort that in HSE06 is almost never as stable as charge +1, except in Ga-rich films with no In.", "r²SCAN": 0.041, "LAK": 0.043, "HSE06": 0.042}, {"note": "Its form is shallow in r²SCAN, and may ionise in a larger cell. Its form lies over another that a wider search found at its site. Its form is of a sort that in HSE06 is almost never as stable as charge +1, except in Ga-rich films with no In.", "r²SCAN": 0.036, "LAK": 0.038, "HSE06": 0.038}, {"note": "Its form is shallow in r²SCAN, and may ionise in a larger cell. Its form is of a sort that in HSE06 is almost never as stable as charge +1, except in Ga-rich films with no In.", "r²SCAN": 0.055, "HSE06": 0.057}, {"note": "Its form is shallow in r²SCAN, and may ionise in a larger cell. Its form is of a sort that in HSE06 is almost never as stable as charge +1, except in Ga-rich films with no In.", "r²SCAN": 0.064, "HSE06": 0.066}, {"note": "Its form is shallow in r²SCAN, and may ionise in a larger cell. Its form leaves a lasting rearrangement of the film. Its form lies over another that a wider search found at its site. Its form is of a sort that in HSE06 is almost never as stable as charge +1, except in Ga-rich films with no In.", "r²SCAN": 0.038, "LAK": 0.039, "HSE06": 0.039}, {"note": "Its form is shallow in r²SCAN, and may ionise in a larger cell. Its form lies over another that a wider search found at its site. Its form is of a sort that in HSE06 is almost never as stable as charge +1, except in Ga-rich films with no In.", "r²SCAN": 0.049, "LAK": 0.05, "HSE06": 0.049}, {"note": "Its form is shallow in r²SCAN, and may ionise in a larger cell. Its form lies over another that a wider search found at its site. Its form is of a sort that in HSE06 is almost never as stable as charge +1, except in Ga-rich films with no In.", "r²SCAN": 0.063, "LAK": 0.065, "HSE06": 0.065}, {"note": "Its form is shallow in r²SCAN, and may ionise in a larger cell. Its form is of a sort that in HSE06 is almost never as stable as charge +1, except in Ga-rich films with no In.", "LAK": 0.06}, {"note": "Its form is shallow in r²SCAN, and may ionise in a larger cell. Its form leaves a lasting rearrangement of the film. Its form lies over another that a wider search found at its site. Its form is of a sort that in HSE06 is almost never as stable as charge +1, except in Ga-rich films with no In.", "LAK": 0.071}, {"note": "Its form is shallow in r²SCAN, and may ionise in a larger cell. Its form is of a sort that in HSE06 is almost never as stable as charge +1, except in Ga-rich films with no In.", "HSE06": 0.06}, {"note": "Its form is of a sort that in HSE06 is almost never as stable as charge +1, except in Ga-rich films with no In.", "r²SCAN": 0.036, "LAK": 0.038, "HSE06": 0.037}, {"note": "Its form is shallow in r²SCAN, and may ionise in a larger cell. Its form lies over another that a wider search found at its site. Its form is of a sort that in HSE06 is almost never as stable as charge +1, except in Ga-rich films with no In.", "r²SCAN": 0.033, "LAK": 0.035, "HSE06": 0.035}, {"note": "Its form is shallow in r²SCAN, and may ionise in a larger cell. Its form leaves a lasting rearrangement of the film. Its form lies over another that a wider search found at its site. Its form is of a sort that in HSE06 is almost never as stable as charge +1, except in Ga-rich films with no In.", "r²SCAN": 0.084, "LAK": 0.087, "HSE06": 0.085}, {"note": "Its form is shallow in r²SCAN, and may ionise in a larger cell. Its form leaves a lasting rearrangement of the film. Its form is of a sort that in HSE06 is almost never as stable as charge +1, except in Ga-rich films with no In."}, {"note": "Its form is shallow in r²SCAN, and may ionise in a larger cell. Its form leaves a lasting rearrangement of the film. Its form lies over another that a wider search found at its site. Its form is of a sort that in HSE06 is almost never as stable as charge +1, except in Ga-rich films with no In.", "r²SCAN": 0.057}, {"note": "Its form is shallow in r²SCAN, and may ionise in a larger cell. Its form is of a sort that in HSE06 is almost never as stable as charge +1, except in Ga-rich films with no In.", "r²SCAN": 0.05, "LAK": 0.052, "HSE06": 0.051}, {"note": "Its form is of a sort that in HSE06 is almost never as stable as charge +1, except in Ga-rich films with no In. Its form relaxes to another structure in HSE06.", "r²SCAN": 0.057, "HSE06": 0.057}, {"note": "Its form is shallow in r²SCAN, and may ionise in a larger cell. Its form lies over another that a wider search found at its site. Its form is of a sort that in HSE06 is almost never as stable as charge +1, except in Ga-rich films with no In.", "r²SCAN": 0.077, "LAK": 0.08, "HSE06": 0.078}]}, {"quantity": "the size of ²H's C_Q at an H on metal at charge +1, in MHz", "methods_and_checks": ["Plane-wave PAW DFT in VASP 6.6.1, with the potentials In_d, Ga_d_GW, Zn, O and H, at 450 eV, in a periodic amorphous cell of about 72 metal atoms, made self-consistent at the one k-point (¼, ¼, ¼). Each run begins with a rough one in PBEsol, which in a charged cell gives a BRMIX warning, as it starts from neutral atoms. Every run is a single point at a structure that r²SCAN relaxed in our DFT code, in a cell that a learned potential had quenched. A defect's structure is a minimum from a search about one site. It needn't be the lowest there, nor its charge the stable one. The cell has one defect for about 100 O, and a uniform background cancels any charge. Its O are matched to the perfect film's by the least movement, which also names any vacant site, and a distance from the defect is from the nearest of that site and its H. r²SCAN and LAK are meta-GGAs, and HSE06 is a screened hybrid. A quadrupole coupling, as NMR sees it, is C_Q = eQV_zz/h, where V_zz is the largest principal value in size of the electric field gradient at the nucleus, with the atoms at rest and no spin. η is that tensor's asymmetry, from 0 to 1, and near 1 the sign of C_Q means little. Phys. 116, 1328, 2018), the last good to 8%. The cores are frozen, so their polarisation is left out. The atoms described are any H, any hydroxyl's O, the nearest metal to any H on metal and, where electrons are trapped, the nearby metal or pair of metals whose spheres gain most s electrons in r²SCAN. Beside an H, those must also match the metals that hold the electrons in our DFT code. If that leaves no O or no metal, the most changed one is added, which is that within 4 Å whose 1s level the defect moves most, up or down. In, Ga and Zn count as bonded to O within 2.65, 2.35 and 2.5 Å, and to H within 2.45, 2.2 and 2.25, and H to O within 1.3. Against PySCF's r²SCAN with all electrons in 11 small molecules, the gradients at In, Ga and Zn were on average 10 to 12% too small with the usual potentials, and 2 to 4% with semicore ones, which free the next s and p shells. With either they were about 4% too small at O, and 3% too large at H. In four cells of amorphous InGaZnO₄, semicore potentials raised In's by 10%, Ga's by 9% and Zn's by 4%. No value here is corrected for that. In five defects' cells with the usual potentials, a cutoff of 600 eV or four k-points moved an element's in r²SCAN by under 1% on average. No larger cell was tried, and no second code has repeated a film. Against seven measured couplings of Zn, Ga and O in crystalline oxides and hydroxides, r²SCAN's median miss was 20%, which misses our bar of 15%, LAK's 20% and HSE06's 18%. r²SCAN's were 20 to 26% too small at three Ga, 43% at the one Zn, and up to 17% too large at three O. With semicore potentials, which we tried afterwards, its median miss was 18%. We found none at In or H, or in a film."], "members": [{"r²SCAN": 0.033, "LAK": 0.034, "HSE06": 0.033}, {"r²SCAN": 0.024, "LAK": 0.025, "HSE06": 0.025}, {"r²SCAN": 0.053, "LAK": 0.055, "HSE06": 0.055}, {"r²SCAN": 0.064, "LAK": 0.066, "HSE06": 0.065}, {"r²SCAN": 0.029, "LAK": 0.03, "HSE06": 0.03}, {"r²SCAN": 0.043, "LAK": 0.045, "HSE06": 0.044}, {"r²SCAN": 0.056}, {"LAK": 0.062}, {"r²SCAN": 0.051, "LAK": 0.053, "HSE06": 0.053}, {"r²SCAN": 0.064, "LAK": 0.066, "HSE06": 0.065}, {"r²SCAN": 0.051, "LAK": 0.054, "HSE06": 0.053}, {"r²SCAN": 0.063, "LAK": 0.066, "HSE06": 0.065}, {"LAK": 0.06, "HSE06": 0.06}, {"r²SCAN": 0.056, "HSE06": 0.057}, {"note": "Its form lies over another that a wider search found at its site."}, {"r²SCAN": 0.04, "LAK": 0.042, "HSE06": 0.041}, {"LAK": 0.064}, {"note": "Its form relaxes to another structure in HSE06.", "r²SCAN": 0.065}, {"r²SCAN": 0.06, "LAK": 0.063, "HSE06": 0.062}, {"note": "Its form relaxes to another structure in HSE06.", "r²SCAN": 0.04, "LAK": 0.042, "HSE06": 0.042}]}, {"quantity": "the size of ¹¹⁵In's C_Q at the nearest metal to an H on metal at charge −1 (with two electrons trapped on metals), in MHz", "methods_and_checks": ["Plane-wave PAW DFT in VASP 6.6.1, with the potentials In_d, Ga_d_GW, Zn, O and H, at 450 eV, in a periodic amorphous cell of about 72 metal atoms, made self-consistent at the one k-point (¼, ¼, ¼). Each run begins with a rough one in PBEsol, which in a charged cell gives a BRMIX warning, as it starts from neutral atoms. Every run is a single point at a structure that r²SCAN relaxed in our DFT code, in a cell that a learned potential had quenched. A defect's structure is a minimum from a search about one site. It needn't be the lowest there, nor its charge the stable one. The cell has one defect for about 100 O, and a uniform background cancels any charge. Its O are matched to the perfect film's by the least movement, which also names any vacant site, and a distance from the defect is from the nearest of that site and its H. r²SCAN and LAK are meta-GGAs, and HSE06 is a screened hybrid. A quadrupole coupling, as NMR sees it, is C_Q = eQV_zz/h, where V_zz is the largest principal value in size of the electric field gradient at the nucleus, with the atoms at rest and no spin. η is that tensor's asymmetry, from 0 to 1, and near 1 the sign of C_Q means little. Phys. 116, 1328, 2018), the last good to 8%. The cores are frozen, so their polarisation is left out. The atoms described are any H, any hydroxyl's O, the nearest metal to any H on metal and, where electrons are trapped, the nearby metal or pair of metals whose spheres gain most s electrons in r²SCAN. Beside an H, those must also match the metals that hold the electrons in our DFT code. If that leaves no O or no metal, the most changed one is added, which is that within 4 Å whose 1s level the defect moves most, up or down. In, Ga and Zn count as bonded to O within 2.65, 2.35 and 2.5 Å, and to H within 2.45, 2.2 and 2.25, and H to O within 1.3. Against PySCF's r²SCAN with all electrons in 11 small molecules, the gradients at In, Ga and Zn were on average 10 to 12% too small with the usual potentials, and 2 to 4% with semicore ones, which free the next s and p shells. With either they were about 4% too small at O, and 3% too large at H. In four cells of amorphous InGaZnO₄, semicore potentials raised In's by 10%, Ga's by 9% and Zn's by 4%. No value here is corrected for that. In five defects' cells with the usual potentials, a cutoff of 600 eV or four k-points moved an element's in r²SCAN by under 1% on average. No larger cell was tried, and no second code has repeated a film. Against seven measured couplings of Zn, Ga and O in crystalline oxides and hydroxides, r²SCAN's median miss was 20%, which misses our bar of 15%, LAK's 20% and HSE06's 18%. r²SCAN's were 20 to 26% too small at three Ga, 43% at the one Zn, and up to 17% too large at three O. With semicore potentials, which we tried afterwards, its median miss was 18%. We found none at In or H, or in a film."], "members": [{"member": "cell 1, site 130, In 48 (4 O and 1 H)", "note": "Its form is shallow in r²SCAN, and may ionise in a larger cell. Its form lies over another that a wider search found at its site. Its form is of a sort that in HSE06 is almost never as stable as charge +1, except in Ga-rich films with no In.", "r²SCAN": 481.0, "LAK": 473.0, "HSE06": 503.0}, {"member": "cell 1, site 130, from a later search, In 16 (5 O and 1 H)", "note": "Its form is shallow in r²SCAN, and may ionise in a larger cell. Its form is of a sort that in HSE06 is almost never as stable as charge +1, except in Ga-rich films with no In.", "r²SCAN": 174.0, "LAK": 173.0, "HSE06": 180.0}, {"member": "cell 1, site 141, In 39 (4 O and 1 H)", "note": "Its form is shallow in r²SCAN, and may ionise in a larger cell. Its form lies over another that a wider search found at its site. Its form is of a sort that in HSE06 is almost never as stable as charge +1, except in Ga-rich films with no In.", "r²SCAN": 119.0, "LAK": 116.0}, {"member": "cell 1, site 161, In 4 (4 O and 1 H)", "note": "Its form is shallow in r²SCAN, and may ionise in a larger cell. Its form is of a sort that in HSE06 is almost never as stable as charge +1, except in Ga-rich films with no In.", "r²SCAN": 303.0, "LAK": 297.0, "HSE06": 320.0}, {"member": "cell 2, site 141, In 3 (5 O and 1 H)", "note": "Its form is shallow in r²SCAN, and may ionise in a larger cell. Its form is of a sort that in HSE06 is almost never as stable as charge +1, except in Ga-rich films with no In.", "r²SCAN": 152.0, "LAK": 153.0, "HSE06": 161.0}, {"member": "cell 2, site 94, In 30 (4 O and 1 H)", "note": "Its form is shallow in r²SCAN, and may ionise in a larger cell. Its form leaves a lasting rearrangement of the film. Its form lies over another that a wider search found at its site. Its form is of a sort that in HSE06 is almost never as stable as charge +1, except in Ga-rich films with no In.", "r²SCAN": 253.0, "LAK": 251.0, "HSE06": 267.0}, {"member": "cell 3, site 150, In 13 (4 O and 1 H)", "note": "Its form is shallow in r²SCAN, and may ionise in a larger cell. Its form lies over another that a wider search found at its site. Its form is of a sort that in HSE06 is almost never as stable as charge +1, except in Ga-rich films with no In.", "r²SCAN": 133.0, "LAK": 136.0, "HSE06": 139.0}, {"member": "cell 3, site 150, from a later search, In 34 (5 O and 1 H)", "note": "Its form is shallow in r²SCAN, and may ionise in a larger cell. Its form is of a sort that in HSE06 is almost never as stable as charge +1, except in Ga-rich films with no In.", "r²SCAN": 69.0, "LAK": 67.0, "HSE06": 73.0}, {"member": "cell 3, site 85, In 28 (4 O and 1 H)", "note": "Its form is shallow in r²SCAN, and may ionise in a larger cell. Its form is of a sort that in HSE06 is almost never as stable as charge +1, except in Ga-rich films with no In.", "r²SCAN": 155.0, "LAK": 156.0, "HSE06": 161.0}, {"member": "cell 4, site 117, In 51 (5 O and 1 H)", "note": "Its form is shallow in r²SCAN, and may ionise in a larger cell. Its form leaves a lasting rearrangement of the film. Its form lies over another that a wider search found at its site. Its form is of a sort that in HSE06 is almost never as stable as charge +1, except in Ga-rich films with no In.", "r²SCAN": 276.0, "LAK": 274.0, "HSE06": 289.0}, {"member": "cell 4, site 117, from a later search, In 33 (4 O and 1 H)", "note": "Its form is shallow in r²SCAN, and may ionise in a larger cell. Its form lies over another that a wider search found at its site. Its form is of a sort that in HSE06 is almost never as stable as charge +1, except in Ga-rich films with no In.", "r²SCAN": 329.0, "LAK": 328.0, "HSE06": 343.0}, {"member": "cell 4, site 123, In 30 (4 O and 1 H)", "note": "Its form is shallow in r²SCAN, and may ionise in a larger cell. Its form lies over another that a wider search found at its site. Its form is of a sort that in HSE06 is almost never as stable as charge +1, except in Ga-rich films with no In.", "r²SCAN": 216.0, "LAK": 217.0, "HSE06": 223.0}, {"member": "cell 4, site 123, from a later search, In 18 (4 O and 1 H)", "note": "Its form is shallow in r²SCAN, and may ionise in a larger cell. Its form is of a sort that in HSE06 is almost never as stable as charge +1, except in Ga-rich films with no In.", "r²SCAN": 384.0, "LAK": 380.0, "HSE06": 401.0}, {"member": "cell 5, site 95, In 58 (4 O and 1 H)", "note": "Its form is shallow in r²SCAN, and may ionise in a larger cell. Its form lies over another that a wider search found at its site. Its form is of a sort that in HSE06 is almost never as stable as charge +1, except in Ga-rich films with no In.", "r²SCAN": 231.0, "LAK": 230.0, "HSE06": 241.0}, {"member": "cell 6, site 133, In 36 (4 O and 1 H)", "note": "Its form is shallow in r²SCAN, and may ionise in a larger cell. Its form leaves a lasting rearrangement of the film. Its form is of a sort that in HSE06 is almost never as stable as charge +1, except in Ga-rich films with no In.", "r²SCAN": 269.0, "LAK": 265.0, "HSE06": 283.0}, {"member": "cell 6, site 79, In 46 (5 O and 1 H)", "note": "Its form is shallow in r²SCAN, and may ionise in a larger cell. Its form leaves a lasting rearrangement of the film. Its form lies over another that a wider search found at its site. Its form is of a sort that in HSE06 is almost never as stable as charge +1, except in Ga-rich films with no In.", "r²SCAN": 437.0, "LAK": 434.0, "HSE06": 461.0}, {"member": "cell 6, site 79, from a later search, In 46 (5 O and 1 H)", "note": "Its form is shallow in r²SCAN, and may ionise in a larger cell. Its form is of a sort that in HSE06 is almost never as stable as charge +1, except in Ga-rich films with no In.", "r²SCAN": 293.0, "LAK": 295.0, "HSE06": 307.0}, {"member": "cell 7, site 116, In 51 (4 O and 1 H)", "note": "Its form is of a sort that in HSE06 is almost never as stable as charge +1, except in Ga-rich films with no In. Its form relaxes to another structure in HSE06.", "r²SCAN": 389.0, "LAK": 384.0, "HSE06": 403.0}]}, {"quantity": "the size of ¹¹⁵In's C_Q at the nearest metal to an H on metal at charge +1, in MHz", "methods_and_checks": ["Plane-wave PAW DFT in VASP 6.6.1, with the potentials In_d, Ga_d_GW, Zn, O and H, at 450 eV, in a periodic amorphous cell of about 72 metal atoms, made self-consistent at the one k-point (¼, ¼, ¼). Each run begins with a rough one in PBEsol, which in a charged cell gives a BRMIX warning, as it starts from neutral atoms. Every run is a single point at a structure that r²SCAN relaxed in our DFT code, in a cell that a learned potential had quenched. A defect's structure is a minimum from a search about one site. It needn't be the lowest there, nor its charge the stable one. The cell has one defect for about 100 O, and a uniform background cancels any charge. Its O are matched to the perfect film's by the least movement, which also names any vacant site, and a distance from the defect is from the nearest of that site and its H. r²SCAN and LAK are meta-GGAs, and HSE06 is a screened hybrid. A quadrupole coupling, as NMR sees it, is C_Q = eQV_zz/h, where V_zz is the largest principal value in size of the electric field gradient at the nucleus, with the atoms at rest and no spin. η is that tensor's asymmetry, from 0 to 1, and near 1 the sign of C_Q means little. Phys. 116, 1328, 2018), the last good to 8%. The cores are frozen, so their polarisation is left out. The atoms described are any H, any hydroxyl's O, the nearest metal to any H on metal and, where electrons are trapped, the nearby metal or pair of metals whose spheres gain most s electrons in r²SCAN. Beside an H, those must also match the metals that hold the electrons in our DFT code. If that leaves no O or no metal, the most changed one is added, which is that within 4 Å whose 1s level the defect moves most, up or down. In, Ga and Zn count as bonded to O within 2.65, 2.35 and 2.5 Å, and to H within 2.45, 2.2 and 2.25, and H to O within 1.3. Against PySCF's r²SCAN with all electrons in 11 small molecules, the gradients at In, Ga and Zn were on average 10 to 12% too small with the usual potentials, and 2 to 4% with semicore ones, which free the next s and p shells. With either they were about 4% too small at O, and 3% too large at H. In four cells of amorphous InGaZnO₄, semicore potentials raised In's by 10%, Ga's by 9% and Zn's by 4%. No value here is corrected for that. In five defects' cells with the usual potentials, a cutoff of 600 eV or four k-points moved an element's in r²SCAN by under 1% on average. No larger cell was tried, and no second code has repeated a film. Against seven measured couplings of Zn, Ga and O in crystalline oxides and hydroxides, r²SCAN's median miss was 20%, which misses our bar of 15%, LAK's 20% and HSE06's 18%. r²SCAN's were 20 to 26% too small at three Ga, 43% at the one Zn, and up to 17% too large at three O. With semicore potentials, which we tried afterwards, its median miss was 18%. We found none at In or H, or in a film."], "members": [{"member": "cell 1, site 130, In 50 (5 O and 1 H)", "r²SCAN": 225.0, "LAK": 222.0, "HSE06": 234.0}, {"member": "cell 1, site 141, In 12 (4 O and 1 H)", "r²SCAN": 214.0, "LAK": 213.0, "HSE06": 223.0}, {"member": "cell 1, site 161, In 27 (5 O and 1 H)", "r²SCAN": 107.0, "LAK": 107.0}, {"member": "cell 2, site 141, In 8 (4 O and 1 H)", "r²SCAN": 321.0, "LAK": 317.0, "HSE06": 336.0}, {"member": "cell 2, site 77, In 6 (5 O and 1 H)", "r²SCAN": 126.0, "LAK": 125.0, "HSE06": 134.0}, {"member": "cell 2, site 94, In 30 (4 O and 1 H)", "r²SCAN": 119.0, "LAK": 117.0, "HSE06": 124.0}, {"member": "cell 3, site 150, In 26 (4 O and 1 H)", "r²SCAN": 181.0, "LAK": 179.0, "HSE06": 192.0}, {"member": "cell 3, site 85, In 28 (4 O and 1 H)", "r²SCAN": 72.0, "LAK": 72.0, "HSE06": 75.0}, {"member": "cell 3, site 87, In 15 (4 O and 1 H)", "r²SCAN": 273.0, "LAK": 269.0, "HSE06": 287.0}, {"member": "cell 4, site 117, In 59 (3 O and 1 H)", "r²SCAN": 64.0, "LAK": 61.0, "HSE06": 68.0}, {"member": "cell 4, site 123, In 30 (4 O and 1 H)", "r²SCAN": 174.0, "LAK": 174.0, "HSE06": 181.0}, {"member": "cell 5, site 167, In 32 (4 O and 1 H)", "r²SCAN": 139.0, "LAK": 138.0, "HSE06": 145.0}, {"r²SCAN": 281.0, "LAK": 276.0, "HSE06": 292.0}, {"member": "cell 6, site 133, In 36 (4 O and 1 H)", "r²SCAN": 243.0, "LAK": 239.0, "HSE06": 257.0}, {"member": "cell 6, site 79, In 1 (3 O and 1 H)", "r²SCAN": 403.0, "LAK": 394.0, "HSE06": 422.0}]}, {"quantity": "the size of ¹⁷O's C_Q at the most changed O within 4 Å at charge +1, in MHz", "methods_and_checks": ["Plane-wave PAW DFT in VASP 6.6.1, with the potentials In_d, Ga_d_GW, Zn, O and H, at 450 eV, in a periodic amorphous cell of about 72 metal atoms, made self-consistent at the one k-point (¼, ¼, ¼). Each run begins with a rough one in PBEsol, which in a charged cell gives a BRMIX warning, as it starts from neutral atoms. Every run is a single point at a structure that r²SCAN relaxed in our DFT code, in a cell that a learned potential had quenched. A defect's structure is a minimum from a search about one site. It needn't be the lowest there, nor its charge the stable one. The cell has one defect for about 100 O, and a uniform background cancels any charge. Its O are matched to the perfect film's by the least movement, which also names any vacant site, and a distance from the defect is from the nearest of that site and its H. r²SCAN and LAK are meta-GGAs, and HSE06 is a screened hybrid. A quadrupole coupling, as NMR sees it, is C_Q = eQV_zz/h, where V_zz is the largest principal value in size of the electric field gradient at the nucleus, with the atoms at rest and no spin. η is that tensor's asymmetry, from 0 to 1, and near 1 the sign of C_Q means little. Phys. 116, 1328, 2018), the last good to 8%. The cores are frozen, so their polarisation is left out. The atoms described are any H, any hydroxyl's O, the nearest metal to any H on metal and, where electrons are trapped, the nearby metal or pair of metals whose spheres gain most s electrons in r²SCAN. Beside an H, those must also match the metals that hold the electrons in our DFT code. If that leaves no O or no metal, the most changed one is added, which is that within 4 Å whose 1s level the defect moves most, up or down. In, Ga and Zn count as bonded to O within 2.65, 2.35 and 2.5 Å, and to H within 2.45, 2.2 and 2.25, and H to O within 1.3. Against PySCF's r²SCAN with all electrons in 11 small molecules, the gradients at In, Ga and Zn were on average 10 to 12% too small with the usual potentials, and 2 to 4% with semicore ones, which free the next s and p shells. With either they were about 4% too small at O, and 3% too large at H. In four cells of amorphous InGaZnO₄, semicore potentials raised In's by 10%, Ga's by 9% and Zn's by 4%. No value here is corrected for that. In five defects' cells with the usual potentials, a cutoff of 600 eV or four k-points moved an element's in r²SCAN by under 1% on average. No larger cell was tried, and no second code has repeated a film. Against seven measured couplings of Zn, Ga and O in crystalline oxides and hydroxides, r²SCAN's median miss was 20%, which misses our bar of 15%, LAK's 20% and HSE06's 18%. r²SCAN's were 20 to 26% too small at three Ga, 43% at the one Zn, and up to 17% too large at three O. With semicore potentials, which we tried afterwards, its median miss was 18%. We found none at In or H, or in a film."], "members": [{"member": "cell 1, site 130, O 165 (In3Ga)", "r²SCAN": 3.43, "LAK": 3.17, "HSE06": 3.6}, {"member": "cell 1, site 141, O 73 (In4)", "r²SCAN": 2.05, "LAK": 1.89, "HSE06": 2.14}, {"member": "cell 1, site 161, O 111 (In3Ga)", "r²SCAN": 1.5, "LAK": 1.32, "HSE06": 1.62}, {"r²SCAN": 5.28, "LAK": 4.85, "HSE06": 5.54}, {"member": "cell 2, site 77, O 168 (In2GaZn)", "r²SCAN": 3.11, "LAK": 2.99, "HSE06": 3.22}, {"member": "cell 2, site 94, O 137 (In4)", "r²SCAN": 2.06, "LAK": 1.96, "HSE06": 2.15}, {"member": "cell 3, site 150, O 118 (In3)", "r²SCAN": 1.53, "LAK": 1.38, "HSE06": 1.7}, {"member": "cell 3, site 85, O 88 (In3)", "r²SCAN": 5.46, "LAK": 5.08, "HSE06": 5.72}, {"member": "cell 3, site 87, O 160 (In3Zn)", "r²SCAN": 1.37, "LAK": 1.21, "HSE06": 1.54}, {"member": "cell 4, site 117, O 89 (In3Zn)", "r²SCAN": 2.07, "LAK": 1.91, "HSE06": 2.16}, {"member": "cell 4, site 123, O 124 (In2Zn2)", "r²SCAN": 2.12, "LAK": 2.0, "HSE06": 2.23}, {"member": "cell 4, site 130, O 164 (In4)", "r²SCAN": 2.72, "LAK": 2.46, "HSE06": 2.92}, {"member": "cell 5, site 167, O 106 (In2Zn)", "r²SCAN": 4.36, "LAK": 4.02, "HSE06": 4.57}, {"r²SCAN": 2.1, "LAK": 1.95, "HSE06": 2.22}, {"note": "Its form lies over another that a wider search found at its site."}, {"member": "cell 6, site 133, O 81 (In3)", "r²SCAN": 5.19, "LAK": 4.72, "HSE06": 5.54}, {"member": "cell 6, site 79, O 89 (In3)", "r²SCAN": 5.88, "LAK": 5.46, "HSE06": 6.19}, {"member": "cell 7, site 116, O 87 (In3)", "note": "Its form relaxes to another structure in HSE06.", "r²SCAN": 5.65, "LAK": 5.22, "HSE06": 5.98}, {"member": "cell 7, site 128, O 165 (In3)", "r²SCAN": 5.78, "LAK": 5.35, "HSE06": 6.05}, {"member": "cell 7, site 153, O 100 (InGaZn)", "note": "Its form relaxes to another structure in HSE06.", "LAK": 3.83, "HSE06": 4.2}]}, {"quantity": "the size of ¹⁷O's C_Q at the most changed O within 4 Å at charge −1 (with two electrons trapped on metals), in MHz", "methods_and_checks": ["Plane-wave PAW DFT in VASP 6.6.1, with the potentials In_d, Ga_d_GW, Zn, O and H, at 450 eV, in a periodic amorphous cell of about 72 metal atoms, made self-consistent at the one k-point (¼, ¼, ¼). Each run begins with a rough one in PBEsol, which in a charged cell gives a BRMIX warning, as it starts from neutral atoms. Every run is a single point at a structure that r²SCAN relaxed in our DFT code, in a cell that a learned potential had quenched. A defect's structure is a minimum from a search about one site. It needn't be the lowest there, nor its charge the stable one. The cell has one defect for about 100 O, and a uniform background cancels any charge. Its O are matched to the perfect film's by the least movement, which also names any vacant site, and a distance from the defect is from the nearest of that site and its H. r²SCAN and LAK are meta-GGAs, and HSE06 is a screened hybrid. A quadrupole coupling, as NMR sees it, is C_Q = eQV_zz/h, where V_zz is the largest principal value in size of the electric field gradient at the nucleus, with the atoms at rest and no spin. η is that tensor's asymmetry, from 0 to 1, and near 1 the sign of C_Q means little. Phys. 116, 1328, 2018), the last good to 8%. The cores are frozen, so their polarisation is left out. The atoms described are any H, any hydroxyl's O, the nearest metal to any H on metal and, where electrons are trapped, the nearby metal or pair of metals whose spheres gain most s electrons in r²SCAN. Beside an H, those must also match the metals that hold the electrons in our DFT code. If that leaves no O or no metal, the most changed one is added, which is that within 4 Å whose 1s level the defect moves most, up or down. In, Ga and Zn count as bonded to O within 2.65, 2.35 and 2.5 Å, and to H within 2.45, 2.2 and 2.25, and H to O within 1.3. Against PySCF's r²SCAN with all electrons in 11 small molecules, the gradients at In, Ga and Zn were on average 10 to 12% too small with the usual potentials, and 2 to 4% with semicore ones, which free the next s and p shells. With either they were about 4% too small at O, and 3% too large at H. In four cells of amorphous InGaZnO₄, semicore potentials raised In's by 10%, Ga's by 9% and Zn's by 4%. No value here is corrected for that. In five defects' cells with the usual potentials, a cutoff of 600 eV or four k-points moved an element's in r²SCAN by under 1% on average. No larger cell was tried, and no second code has repeated a film. Against seven measured couplings of Zn, Ga and O in crystalline oxides and hydroxides, r²SCAN's median miss was 20%, which misses our bar of 15%, LAK's 20% and HSE06's 18%. r²SCAN's were 20 to 26% too small at three Ga, 43% at the one Zn, and up to 17% too large at three O. With semicore potentials, which we tried afterwards, its median miss was 18%. We found none at In or H, or in a film."], "members": [{"member": "cell 1, site 130, O 88 (In2Ga)", "note": "Its form is shallow in r²SCAN, and may ionise in a larger cell. Its form lies over another that a wider search found at its site. Its form is of a sort that in HSE06 is almost never as stable as charge +1, except in Ga-rich films with no In.", "r²SCAN": 4.71, "LAK": 4.32, "HSE06": 4.89}, {"member": "cell 1, site 130, from a later search, O 93 (In2Zn)", "note": "Its form is shallow in r²SCAN, and may ionise in a larger cell. Its form is of a sort that in HSE06 is almost never as stable as charge +1, except in Ga-rich films with no In.", "r²SCAN": 5.52, "LAK": 5.1, "HSE06": 5.71}, {"member": "cell 1, site 141, O 116 (In2Zn)", "note": "Its form is shallow in r²SCAN, and may ionise in a larger cell. Its form lies over another that a wider search found at its site. Its form is of a sort that in HSE06 is almost never as stable as charge +1, except in Ga-rich films with no In.", "r²SCAN": 2.23, "LAK": 2.16, "HSE06": 2.36}, {"member": "cell 1, site 161, O 111 (In3Ga)", "note": "Its form is shallow in r²SCAN, and may ionise in a larger cell. Its form is of a sort that in HSE06 is almost never as stable as charge +1, except in Ga-rich films with no In.", "r²SCAN": 0.68, "LAK": 0.58, "HSE06": 0.73}, {"member": "cell 2, site 141, O 137 (In4)", "note": "Its form is shallow in r²SCAN, and may ionise in a larger cell. Its form is of a sort that in HSE06 is almost never as stable as charge +1, except in Ga-rich films with no In.", "r²SCAN": 1.86, "LAK": 1.71, "HSE06": 1.93}, {"member": "cell 2, site 94, O 86 (In3)", "note": "Its form is shallow in r²SCAN, and may ionise in a larger cell. Its form leaves a lasting rearrangement of the film. Its form lies over another that a wider search found at its site. Its form is of a sort that in HSE06 is almost never as stable as charge +1, except in Ga-rich films with no In.", "r²SCAN": 3.64, "LAK": 3.43, "HSE06": 3.8}, {"member": "cell 3, site 150, O 127 (In2Zn)", "note": "Its form is shallow in r²SCAN, and may ionise in a larger cell. Its form lies over another that a wider search found at its site. Its form is of a sort that in HSE06 is almost never as stable as charge +1, except in Ga-rich films with no In.", "r²SCAN": 4.6, "LAK": 4.25, "HSE06": 4.76}, {"member": "cell 3, site 150, from a later search, O 127 (In3Zn)", "note": "Its form is shallow in r²SCAN, and may ionise in a larger cell. Its form is of a sort that in HSE06 is almost never as stable as charge +1, except in Ga-rich films with no In.", "r²SCAN": 2.04, "LAK": 1.87, "HSE06": 2.12}, {"member": "cell 3, site 85, O 119 (In4)", "note": "Its form is shallow in r²SCAN, and may ionise in a larger cell. Its form is of a sort that in HSE06 is almost never as stable as charge +1, except in Ga-rich films with no In.", "r²SCAN": 2.79, "LAK": 2.62, "HSE06": 2.92}, {"member": "cell 4, site 117, O 156 (In2Ga)", "note": "Its form is shallow in r²SCAN, and may ionise in a larger cell. Its form leaves a lasting rearrangement of the film. Its form lies over another that a wider search found at its site. Its form is of a sort that in HSE06 is almost never as stable as charge +1, except in Ga-rich films with no In.", "r²SCAN": 6.28, "LAK": 5.76, "HSE06": 6.49}, {"member": "cell 4, site 117, from a later search, O 156 (In2Ga)", "note": "Its form is shallow in r²SCAN, and may ionise in a larger cell. Its form lies over another that a wider search found at its site. Its form is of a sort that in HSE06 is almost never as stable as charge +1, except in Ga-rich films with no In.", "r²SCAN": 6.16, "LAK": 5.77, "HSE06": 6.39}, {"member": "cell 4, site 123, O 121 (In3)", "note": "Its form is shallow in r²SCAN, and may ionise in a larger cell. Its form lies over another that a wider search found at its site. Its form is of a sort that in HSE06 is almost never as stable as charge +1, except in Ga-rich films with no In.", "r²SCAN": 4.37, "LAK": 4.19, "HSE06": 4.55}, {"member": "cell 4, site 123, from a later search, O 95 (In3Zn)", "note": "Its form is shallow in r²SCAN, and may ionise in a larger cell. Its form is of a sort that in HSE06 is almost never as stable as charge +1, except in Ga-rich films with no In.", "r²SCAN": 1.67, "LAK": 1.53, "HSE06": 1.79}, {"member": "cell 4, site 130, O 127 (In2Zn)", "note": "Its form is shallow in r²SCAN, and may ionise in a larger cell. Its form leaves a lasting rearrangement of the film. Its form lies over another that a wider search found at its site. Its form is of a sort that in HSE06 is almost never as stable as charge +1, except in Ga-rich films with no In.", "r²SCAN": 5.28, "LAK": 4.75, "HSE06": 5.59}, {"member": "cell 5, site 167, O 172 (In3)", "note": "Its form is shallow in r²SCAN, and may ionise in a larger cell. Its form is of a sort that in HSE06 is almost never as stable as charge +1, except in Ga-rich films with no In.", "r²SCAN": 4.48, "LAK": 4.17, "HSE06": 4.75}, {"note": "Its form is of a sort that in HSE06 is almost never as stable as charge +1, except in Ga-rich films with no In.", "r²SCAN": 4.13, "LAK": 3.82, "HSE06": 4.35}, {"member": "cell 5, site 95, O 104 (In4)", "note": "Its form is shallow in r²SCAN, and may ionise in a larger cell. Its form lies over another that a wider search found at its site. Its form is of a sort that in HSE06 is almost never as stable as charge +1, except in Ga-rich films with no In.", "r²SCAN": 3.24, "LAK": 3.02, "HSE06": 3.45}, {"note": "Its form is shallow in r²SCAN, and may ionise in a larger cell. Its form leaves a lasting rearrangement of the film. Its form lies over another that a wider search found at its site. Its form is of a sort that in HSE06 is almost never as stable as charge +1, except in Ga-rich films with no In.", "r²SCAN": 2.99, "LAK": 2.71, "HSE06": 3.19}, {"member": "cell 6, site 133, O 74 (In3Zn)", "note": "Its form is shallow in r²SCAN, and may ionise in a larger cell. Its form leaves a lasting rearrangement of the film. Its form is of a sort that in HSE06 is almost never as stable as charge +1, except in Ga-rich films with no In.", "r²SCAN": 2.63, "LAK": 2.54, "HSE06": 2.83}, {"member": "cell 6, site 79, O 154 (In3Ga)", "note": "Its form is shallow in r²SCAN, and may ionise in a larger cell. Its form leaves a lasting rearrangement of the film. Its form lies over another that a wider search found at its site. Its form is of a sort that in HSE06 is almost never as stable as charge +1, except in Ga-rich films with no In.", "r²SCAN": 1.88, "LAK": 1.8, "HSE06": 2.0}, {"member": "cell 6, site 79, from a later search, O 143 (In3)", "note": "Its form is shallow in r²SCAN, and may ionise in a larger cell. Its form is of a sort that in HSE06 is almost never as stable as charge +1, except in Ga-rich films with no In.", "r²SCAN": 5.9, "LAK": 5.5, "HSE06": 6.2}, {"member": "cell 7, site 116, O 139 (In2GaZn)", "note": "Its form is of a sort that in HSE06 is almost never as stable as charge +1, except in Ga-rich films with no In. Its form relaxes to another structure in HSE06.", "r²SCAN": 2.13, "LAK": 1.9, "HSE06": 2.29}, {"member": "cell 7, site 128, O 103 (InGaZn)", "note": "Its form is shallow in r²SCAN, and may ionise in a larger cell. Its form lies over another that a wider search found at its site. Its form is of a sort that in HSE06 is almost never as stable as charge +1, except in Ga-rich films with no In.", "r²SCAN": 4.07, "LAK": 3.65, "HSE06": 4.34}], "agreement": {"margin": 0.02, "all methods": {"on_each_member's_sign": {"agree": 23, "disagree": 0}, "on_each_pair's_order": {"agree": 248, "disagree": 0, "too_close_to_tell": 5}}, "LAK against r²SCAN": {"on_each_member's_sign": {"agree": 23, "disagree": 0}, "on_each_pair's_order": {"agree": 250, "disagree": 0, "too_close_to_tell": 3}, "mean_difference": -0.267, "mean_absolute_difference_as_percent_of_the_mean_size": 7.4}, "HSE06 against r²SCAN": {"on_each_member's_sign": {"agree": 23, "disagree": 0}, "on_each_pair's_order": {"agree": 250, "disagree": 0, "too_close_to_tell": 3}, "mean_difference": 0.18, "mean_absolute_difference_as_percent_of_the_mean_size": 5.0, "mean_absolute_difference_in_changes_between_members_as_percent_of_their_mean_size": 4.3}}}, {"quantity": "the size of ¹¹⁵In's C_Q at a metal with a share of the trapped electrons at charge −1 (with two electrons trapped on metals), in MHz", "methods_and_checks": ["Plane-wave PAW DFT in VASP 6.6.1, with the potentials In_d, Ga_d_GW, Zn, O and H, at 450 eV, in a periodic amorphous cell of about 72 metal atoms, made self-consistent at the one k-point (¼, ¼, ¼). Each run begins with a rough one in PBEsol, which in a charged cell gives a BRMIX warning, as it starts from neutral atoms. Every run is a single point at a structure that r²SCAN relaxed in our DFT code, in a cell that a learned potential had quenched. A defect's structure is a minimum from a search about one site. It needn't be the lowest there, nor its charge the stable one. The cell has one defect for about 100 O, and a uniform background cancels any charge. Its O are matched to the perfect film's by the least movement, which also names any vacant site, and a distance from the defect is from the nearest of that site and its H. r²SCAN and LAK are meta-GGAs, and HSE06 is a screened hybrid. A quadrupole coupling, as NMR sees it, is C_Q = eQV_zz/h, where V_zz is the largest principal value in size of the electric field gradient at the nucleus, with the atoms at rest and no spin. η is that tensor's asymmetry, from 0 to 1, and near 1 the sign of C_Q means little. Phys. 116, 1328, 2018), the last good to 8%. The cores are frozen, so their polarisation is left out. The atoms described are any H, any hydroxyl's O, the nearest metal to any H on metal and, where electrons are trapped, the nearby metal or pair of metals whose spheres gain most s electrons in r²SCAN. Beside an H, those must also match the metals that hold the electrons in our DFT code. If that leaves no O or no metal, the most changed one is added, which is that within 4 Å whose 1s level the defect moves most, up or down. In, Ga and Zn count as bonded to O within 2.65, 2.35 and 2.5 Å, and to H within 2.45, 2.2 and 2.25, and H to O within 1.3. Against PySCF's r²SCAN with all electrons in 11 small molecules, the gradients at In, Ga and Zn were on average 10 to 12% too small with the usual potentials, and 2 to 4% with semicore ones, which free the next s and p shells. With either they were about 4% too small at O, and 3% too large at H. In four cells of amorphous InGaZnO₄, semicore potentials raised In's by 10%, Ga's by 9% and Zn's by 4%. No value here is corrected for that. In five defects' cells with the usual potentials, a cutoff of 600 eV or four k-points moved an element's in r²SCAN by under 1% on average. No larger cell was tried, and no second code has repeated a film. Against seven measured couplings of Zn, Ga and O in crystalline oxides and hydroxides, r²SCAN's median miss was 20%, which misses our bar of 15%, LAK's 20% and HSE06's 18%. r²SCAN's were 20 to 26% too small at three Ga, 43% at the one Zn, and up to 17% too large at three O. With semicore potentials, which we tried afterwards, its median miss was 18%. We found none at In or H, or in a film."], "members": [{"member": "cell 1, site 130, from a later search, In 50 (4 O)", "note": "Its form is shallow in r²SCAN, and may ionise in a larger cell. Its form is of a sort that in HSE06 is almost never as stable as charge +1, except in Ga-rich films with no In.", "r²SCAN": 198.0, "LAK": 212.0, "HSE06": 212.0}, {"member": "cell 1, site 141, In 0 (4 O)", "note": "Its form is shallow in r²SCAN, and may ionise in a larger cell. Its form lies over another that a wider search found at its site. Its form is of a sort that in HSE06 is almost never as stable as charge +1, except in Ga-rich films with no In.", "r²SCAN": 361.0, "LAK": 366.0, "HSE06": 379.0}, {"member": "cell 1, site 161, In 27 (4 O)", "note": "Its form is shallow in r²SCAN, and may ionise in a larger cell. Its form is of a sort that in HSE06 is almost never as stable as charge +1, except in Ga-rich films with no In.", "r²SCAN": 250.0, "LAK": 267.0, "HSE06": 271.0}, {"member": "cell 1, site 161, In 7 (3 O)", "note": "Its form is shallow in r²SCAN, and may ionise in a larger cell. Its form is of a sort that in HSE06 is almost never as stable as charge +1, except in Ga-rich films with no In.", "HSE06": 102.0}, {"member": "cell 2, site 141, In 15 (4 O)", "note": "Its form is shallow in r²SCAN, and may ionise in a larger cell. Its form is of a sort that in HSE06 is almost never as stable as charge +1, except in Ga-rich films with no In.", "r²SCAN": 183.0, "LAK": 174.0, "HSE06": 186.0}, {"member": "cell 2, site 141, In 8 (4 O)", "note": "Its form is shallow in r²SCAN, and may ionise in a larger cell. Its form is of a sort that in HSE06 is almost never as stable as charge +1, except in Ga-rich films with no In.", "r²SCAN": 249.0, "LAK": 258.0, "HSE06": 271.0}, {"member": "cell 3, site 150, In 26 (3 O and 1 H)", "note": "Its form is shallow in r²SCAN, and may ionise in a larger cell. Its form lies over another that a wider search found at its site. Its form is of a sort that in HSE06 is almost never as stable as charge +1, except in Ga-rich films with no In.", "r²SCAN": 214.0, "LAK": 202.0, "HSE06": 219.0}, {"member": "cell 3, site 150, In 53 (4 O)", "note": "Its form is shallow in r²SCAN, and may ionise in a larger cell. Its form lies over another that a wider search found at its site. Its form is of a sort that in HSE06 is almost never as stable as charge +1, except in Ga-rich films with no In.", "r²SCAN": 230.0, "LAK": 245.0, "HSE06": 253.0}, {"member": "cell 3, site 150, from a later search, In 13 (4 O)", "note": "Its form is shallow in r²SCAN, and may ionise in a larger cell. Its form is of a sort that in HSE06 is almost never as stable as charge +1, except in Ga-rich films with no In.", "r²SCAN": 214.0, "LAK": 231.0, "HSE06": 231.0}, {"member": "cell 3, site 150, from a later search, In 26 (3 O and 1 H)", "note": "Its form is shallow in r²SCAN, and may ionise in a larger cell. Its form is of a sort that in HSE06 is almost never as stable as charge +1, except in Ga-rich films with no In.", "r²SCAN": 180.0, "LAK": 196.0, "HSE06": 196.0}, {"member": "cell 3, site 85, In 21 (4 O)", "note": "Its form is shallow in r²SCAN, and may ionise in a larger cell. Its form is of a sort that in HSE06 is almost never as stable as charge +1, except in Ga-rich films with no In.", "r²SCAN": 317.0, "LAK": 320.0, "HSE06": 333.0}, {"member": "cell 4, site 117, In 59 (3 O)", "note": "Its form is shallow in r²SCAN, and may ionise in a larger cell. Its form leaves a lasting rearrangement of the film. Its form lies over another that a wider search found at its site. Its form is of a sort that in HSE06 is almost never as stable as charge +1, except in Ga-rich films with no In.", "r²SCAN": 192.0, "LAK": 171.0, "HSE06": 191.0}, {"member": "cell 4, site 117, from a later search, In 51 (4 O)", "note": "Its form is shallow in r²SCAN, and may ionise in a larger cell. Its form lies over another that a wider search found at its site. Its form is of a sort that in HSE06 is almost never as stable as charge +1, except in Ga-rich films with no In.", "r²SCAN": 320.0, "LAK": 321.0, "HSE06": 337.0}, {"member": "cell 4, site 117, from a later search, In 59 (3 O and 1 H)", "note": "Its form is shallow in r²SCAN, and may ionise in a larger cell. Its form lies over another that a wider search found at its site. Its form is of a sort that in HSE06 is almost never as stable as charge +1, except in Ga-rich films with no In.", "r²SCAN": 161.0, "LAK": 179.0, "HSE06": 174.0}, {"member": "cell 4, site 123, In 18 (4 O)", "note": "Its form is shallow in r²SCAN, and may ionise in a larger cell. Its form lies over another that a wider search found at its site. Its form is of a sort that in HSE06 is almost never as stable as charge +1, except in Ga-rich films with no In.", "r²SCAN": 198.0, "LAK": 205.0, "HSE06": 209.0}, {"member": "cell 4, site 123, In 56 (3 O)", "note": "Its form is shallow in r²SCAN, and may ionise in a larger cell. Its form lies over another that a wider search found at its site. Its form is of a sort that in HSE06 is almost never as stable as charge +1, except in Ga-rich films with no In.", "r²SCAN": 157.0, "LAK": 174.0, "HSE06": 171.0}, {"member": "cell 4, site 123, from a later search, In 28 (4 O)", "note": "Its form is shallow in r²SCAN, and may ionise in a larger cell. Its form is of a sort that in HSE06 is almost never as stable as charge +1, except in Ga-rich films with no In.", "r²SCAN": 179.0, "LAK": 171.0, "HSE06": 189.0}, {"member": "cell 4, site 123, from a later search, In 30 (4 O)", "note": "Its form is shallow in r²SCAN, and may ionise in a larger cell. Its form is of a sort that in HSE06 is almost never as stable as charge +1, except in Ga-rich films with no In.", "r²SCAN": 190.0, "LAK": 210.0, "HSE06": 210.0}, {"member": "cell 4, site 130, In 13 (4 O)", "note": "Its form is shallow in r²SCAN, and may ionise in a larger cell. Its form leaves a lasting rearrangement of the film. Its form lies over another that a wider search found at its site. Its form is of a sort that in HSE06 is almost never as stable as charge +1, except in Ga-rich films with no In.", "r²SCAN": 186.0, "LAK": 192.0, "HSE06": 200.0}, {"member": "cell 5, site 167, In 32 (3 O)", "note": "Its form is shallow in r²SCAN, and may ionise in a larger cell. Its form is of a sort that in HSE06 is almost never as stable as charge +1, except in Ga-rich films with no In.", "r²SCAN": 330.0, "LAK": 342.0, "HSE06": 349.0}, {"member": "cell 5, site 167, In 6 (4 O)", "note": "Its form is shallow in r²SCAN, and may ionise in a larger cell. Its form is of a sort that in HSE06 is almost never as stable as charge +1, except in Ga-rich films with no In.", "r²SCAN": 224.0, "LAK": 230.0, "HSE06": 233.0}, {"note": "Its form is of a sort that in HSE06 is almost never as stable as charge +1, except in Ga-rich films with no In.", "r²SCAN": 192.0, "LAK": 199.0, "HSE06": 204.0}, {"member": "cell 5, site 95, In 25 (4 O)", "note": "Its form is shallow in r²SCAN, and may ionise in a larger cell. Its form lies over another that a wider search found at its site. Its form is of a sort that in HSE06 is almost never as stable as charge +1, except in Ga-rich films with no In.", "r²SCAN": 328.0, "LAK": 332.0, "HSE06": 350.0}, {"note": "Its form is shallow in r²SCAN, and may ionise in a larger cell. Its form leaves a lasting rearrangement of the film. Its form lies over another that a wider search found at its site. Its form is of a sort that in HSE06 is almost never as stable as charge +1, except in Ga-rich films with no In.", "r²SCAN": 142.0, "LAK": 153.0, "HSE06": 155.0}, {"member": "cell 6, site 133, In 2 (5 O)", "note": "Its form is shallow in r²SCAN, and may ionise in a larger cell. Its form leaves a lasting rearrangement of the film. Its form is of a sort that in HSE06 is almost never as stable as charge +1, except in Ga-rich films with no In.", "r²SCAN": 423.0, "LAK": 435.0, "HSE06": 448.0}, {"member": "cell 6, site 133, In 8 (4 O)", "note": "Its form is shallow in r²SCAN, and may ionise in a larger cell. Its form leaves a lasting rearrangement of the film. Its form is of a sort that in HSE06 is almost never as stable as charge +1, except in Ga-rich films with no In.", "r²SCAN": 262.0, "LAK": 280.0, "HSE06": 284.0}, {"member": "cell 6, site 79, In 1 (3 O)", "note": "Its form is shallow in r²SCAN, and may ionise in a larger cell. Its form leaves a lasting rearrangement of the film. Its form lies over another that a wider search found at its site. Its form is of a sort that in HSE06 is almost never as stable as charge +1, except in Ga-rich films with no In.", "r²SCAN": 304.0, "LAK": 320.0, "HSE06": 333.0}, {"member": "cell 6, site 79, from a later search, In 1 (3 O)", "note": "Its form is shallow in r²SCAN, and may ionise in a larger cell. Its form is of a sort that in HSE06 is almost never as stable as charge +1, except in Ga-rich films with no In.", "r²SCAN": 279.0, "LAK": 293.0, "HSE06": 295.0}, {"member": "cell 6, site 79, from a later search, In 26 (4 O)", "note": "Its form is shallow in r²SCAN, and may ionise in a larger cell. Its form is of a sort that in HSE06 is almost never as stable as charge +1, except in Ga-rich films with no In.", "r²SCAN": 124.0, "LAK": 126.0, "HSE06": 135.0}, {"member": "cell 7, site 116, In 32 (4 O)", "note": "Its form is of a sort that in HSE06 is almost never as stable as charge +1, except in Ga-rich films with no In. Its form relaxes to another structure in HSE06.", "r²SCAN": 209.0, "LAK": 211.0, "HSE06": 221.0}, {"member": "cell 7, site 128, In 10 (4 O)", "note": "Its form is shallow in r²SCAN, and may ionise in a larger cell. Its form lies over another that a wider search found at its site. Its form is of a sort that in HSE06 is almost never as stable as charge +1, except in Ga-rich films with no In.", "r²SCAN": 214.0, "LAK": 225.0, "HSE06": 230.0}, {"member": "cell 7, site 128, In 18 (4 O)", "note": "Its form is shallow in r²SCAN, and may ionise in a larger cell. Its form lies over another that a wider search found at its site. Its form is of a sort that in HSE06 is almost never as stable as charge +1, except in Ga-rich films with no In.", "r²SCAN": 123.0, "LAK": 113.0, "HSE06": 128.0}]}, {"quantity": "the size of ⁷¹Ga's C_Q at the nearest metal to an H on metal at charge −1 (with two electrons trapped on metals), in MHz", "methods_and_checks": ["Plane-wave PAW DFT in VASP 6.6.1, with the potentials In_d, Ga_d_GW, Zn, O and H, at 450 eV, in a periodic amorphous cell of about 72 metal atoms, made self-consistent at the one k-point (¼, ¼, ¼). Each run begins with a rough one in PBEsol, which in a charged cell gives a BRMIX warning, as it starts from neutral atoms. Every run is a single point at a structure that r²SCAN relaxed in our DFT code, in a cell that a learned potential had quenched. A defect's structure is a minimum from a search about one site. It needn't be the lowest there, nor its charge the stable one. The cell has one defect for about 100 O, and a uniform background cancels any charge. Its O are matched to the perfect film's by the least movement, which also names any vacant site, and a distance from the defect is from the nearest of that site and its H. r²SCAN and LAK are meta-GGAs, and HSE06 is a screened hybrid. A quadrupole coupling, as NMR sees it, is C_Q = eQV_zz/h, where V_zz is the largest principal value in size of the electric field gradient at the nucleus, with the atoms at rest and no spin. η is that tensor's asymmetry, from 0 to 1, and near 1 the sign of C_Q means little. Phys. 116, 1328, 2018), the last good to 8%. The cores are frozen, so their polarisation is left out. The atoms described are any H, any hydroxyl's O, the nearest metal to any H on metal and, where electrons are trapped, the nearby metal or pair of metals whose spheres gain most s electrons in r²SCAN. Beside an H, those must also match the metals that hold the electrons in our DFT code. If that leaves no O or no metal, the most changed one is added, which is that within 4 Å whose 1s level the defect moves most, up or down. In, Ga and Zn count as bonded to O within 2.65, 2.35 and 2.5 Å, and to H within 2.45, 2.2 and 2.25, and H to O within 1.3. Against PySCF's r²SCAN with all electrons in 11 small molecules, the gradients at In, Ga and Zn were on average 10 to 12% too small with the usual potentials, and 2 to 4% with semicore ones, which free the next s and p shells. With either they were about 4% too small at O, and 3% too large at H. In four cells of amorphous InGaZnO₄, semicore potentials raised In's by 10%, Ga's by 9% and Zn's by 4%. No value here is corrected for that. In five defects' cells with the usual potentials, a cutoff of 600 eV or four k-points moved an element's in r²SCAN by under 1% on average. No larger cell was tried, and no second code has repeated a film. Against seven measured couplings of Zn, Ga and O in crystalline oxides and hydroxides, r²SCAN's median miss was 20%, which misses our bar of 15%, LAK's 20% and HSE06's 18%. r²SCAN's were 20 to 26% too small at three Ga, 43% at the one Zn, and up to 17% too large at three O. With semicore potentials, which we tried afterwards, its median miss was 18%. We found none at In or H, or in a film."], "members": [{"member": "cell 4, site 130, Ga 64 (3 O and 1 H)", "note": "Its form is shallow in r²SCAN, and may ionise in a larger cell. Its form leaves a lasting rearrangement of the film. Its form lies over another that a wider search found at its site. Its form is of a sort that in HSE06 is almost never as stable as charge +1, except in Ga-rich films with no In.", "r²SCAN": 18.1, "LAK": 18.0, "HSE06": 18.7}, {"member": "cell 7, site 128, Ga 65 (3 O and 1 H)", "note": "Its form is shallow in r²SCAN, and may ionise in a larger cell. Its form lies over another that a wider search found at its site. Its form is of a sort that in HSE06 is almost never as stable as charge +1, except in Ga-rich films with no In.", "r²SCAN": 41.1, "LAK": 41.2, "HSE06": 41.8}], "agreement": {"margin": 0.2, "all methods": {"on_each_member's_sign": {"agree": 2, "disagree": 0}, "on_each_pair's_order": {"agree": 1, "disagree": 0}}, "LAK against r²SCAN": {"on_each_member's_sign": {"agree": 2, "disagree": 0}, "on_each_pair's_order": {"agree": 1, "disagree": 0}, "mean_difference": 0.0, "mean_absolute_difference_as_percent_of_the_mean_size": 0.3, "mean_absolute_difference_in_changes_between_members_as_percent_of_their_mean_size": 0.9}, "HSE06 against r²SCAN": {"on_each_member's_sign": {"agree": 2, "disagree": 0}, "on_each_pair's_order": {"agree": 1, "disagree": 0}, "mean_difference": 0.65, "mean_absolute_difference_as_percent_of_the_mean_size": 2.2, "mean_absolute_difference_in_changes_between_members_as_percent_of_their_mean_size": 0.4}}}, {"quantity": "the size of ⁷¹Ga's C_Q at the nearest metal to an H on metal at charge +1, in MHz", "methods_and_checks": ["Plane-wave PAW DFT in VASP 6.6.1, with the potentials In_d, Ga_d_GW, Zn, O and H, at 450 eV, in a periodic amorphous cell of about 72 metal atoms, made self-consistent at the one k-point (¼, ¼, ¼). Each run begins with a rough one in PBEsol, which in a charged cell gives a BRMIX warning, as it starts from neutral atoms. Every run is a single point at a structure that r²SCAN relaxed in our DFT code, in a cell that a learned potential had quenched. A defect's structure is a minimum from a search about one site. It needn't be the lowest there, nor its charge the stable one. The cell has one defect for about 100 O, and a uniform background cancels any charge. Its O are matched to the perfect film's by the least movement, which also names any vacant site, and a distance from the defect is from the nearest of that site and its H. r²SCAN and LAK are meta-GGAs, and HSE06 is a screened hybrid. A quadrupole coupling, as NMR sees it, is C_Q = eQV_zz/h, where V_zz is the largest principal value in size of the electric field gradient at the nucleus, with the atoms at rest and no spin. η is that tensor's asymmetry, from 0 to 1, and near 1 the sign of C_Q means little. Phys. 116, 1328, 2018), the last good to 8%. The cores are frozen, so their polarisation is left out. The atoms described are any H, any hydroxyl's O, the nearest metal to any H on metal and, where electrons are trapped, the nearby metal or pair of metals whose spheres gain most s electrons in r²SCAN. Beside an H, those must also match the metals that hold the electrons in our DFT code. If that leaves no O or no metal, the most changed one is added, which is that within 4 Å whose 1s level the defect moves most, up or down. In, Ga and Zn count as bonded to O within 2.65, 2.35 and 2.5 Å, and to H within 2.45, 2.2 and 2.25, and H to O within 1.3. Against PySCF's r²SCAN with all electrons in 11 small molecules, the gradients at In, Ga and Zn were on average 10 to 12% too small with the usual potentials, and 2 to 4% with semicore ones, which free the next s and p shells. With either they were about 4% too small at O, and 3% too large at H. In four cells of amorphous InGaZnO₄, semicore potentials raised In's by 10%, Ga's by 9% and Zn's by 4%. No value here is corrected for that. In five defects' cells with the usual potentials, a cutoff of 600 eV or four k-points moved an element's in r²SCAN by under 1% on average. No larger cell was tried, and no second code has repeated a film. Against seven measured couplings of Zn, Ga and O in crystalline oxides and hydroxides, r²SCAN's median miss was 20%, which misses our bar of 15%, LAK's 20% and HSE06's 18%. r²SCAN's were 20 to 26% too small at three Ga, 43% at the one Zn, and up to 17% too large at three O. With semicore potentials, which we tried afterwards, its median miss was 18%. We found none at In or H, or in a film."], "members": [{"member": "cell 4, site 130, Ga 64 (3 O and 1 H)", "HSE06": 8.9}, {"member": "cell 5, site 95, Ga 60 (3 O and 1 H)", "HSE06": 9.0}, {"note": "Its form lies over another that a wider search found at its site."}, {"member": "cell 7, site 116, Ga 62 (4 O and 1 H)", "note": "Its form relaxes to another structure in HSE06.", "r²SCAN": 17.1, "LAK": 17.4, "HSE06": 17.5}, {"member": "cell 7, site 128, Ga 65 (3 O and 1 H)", "r²SCAN": 18.9, "LAK": 18.6, "HSE06": 19.3}, {"member": "cell 7, site 153, Ga 64 (4 O and 1 H)", "note": "Its form relaxes to another structure in HSE06.", "r²SCAN": 14.3, "LAK": 14.4, "HSE06": 15.1}]}, {"quantity": "the size of ⁶⁷Zn's C_Q at the nearest metal to an H on metal at charge −1 (with two electrons trapped on metals), in MHz", "methods_and_checks": ["Plane-wave PAW DFT in VASP 6.6.1, with the potentials In_d, Ga_d_GW, Zn, O and H, at 450 eV, in a periodic amorphous cell of about 72 metal atoms, made self-consistent at the one k-point (¼, ¼, ¼). Each run begins with a rough one in PBEsol, which in a charged cell gives a BRMIX warning, as it starts from neutral atoms. Every run is a single point at a structure that r²SCAN relaxed in our DFT code, in a cell that a learned potential had quenched. A defect's structure is a minimum from a search about one site. It needn't be the lowest there, nor its charge the stable one. The cell has one defect for about 100 O, and a uniform background cancels any charge. Its O are matched to the perfect film's by the least movement, which also names any vacant site, and a distance from the defect is from the nearest of that site and its H. r²SCAN and LAK are meta-GGAs, and HSE06 is a screened hybrid. A quadrupole coupling, as NMR sees it, is C_Q = eQV_zz/h, where V_zz is the largest principal value in size of the electric field gradient at the nucleus, with the atoms at rest and no spin. η is that tensor's asymmetry, from 0 to 1, and near 1 the sign of C_Q means little. Phys. 116, 1328, 2018), the last good to 8%. The cores are frozen, so their polarisation is left out. The atoms described are any H, any hydroxyl's O, the nearest metal to any H on metal and, where electrons are trapped, the nearby metal or pair of metals whose spheres gain most s electrons in r²SCAN. Beside an H, those must also match the metals that hold the electrons in our DFT code. If that leaves no O or no metal, the most changed one is added, which is that within 4 Å whose 1s level the defect moves most, up or down. In, Ga and Zn count as bonded to O within 2.65, 2.35 and 2.5 Å, and to H within 2.45, 2.2 and 2.25, and H to O within 1.3. Against PySCF's r²SCAN with all electrons in 11 small molecules, the gradients at In, Ga and Zn were on average 10 to 12% too small with the usual potentials, and 2 to 4% with semicore ones, which free the next s and p shells. With either they were about 4% too small at O, and 3% too large at H. In four cells of amorphous InGaZnO₄, semicore potentials raised In's by 10%, Ga's by 9% and Zn's by 4%. No value here is corrected for that. In five defects' cells with the usual potentials, a cutoff of 600 eV or four k-points moved an element's in r²SCAN by under 1% on average. No larger cell was tried, and no second code has repeated a film. Against seven measured couplings of Zn, Ga and O in crystalline oxides and hydroxides, r²SCAN's median miss was 20%, which misses our bar of 15%, LAK's 20% and HSE06's 18%. r²SCAN's were 20 to 26% too small at three Ga, 43% at the one Zn, and up to 17% too large at three O. With semicore potentials, which we tried afterwards, its median miss was 18%. We found none at In or H, or in a film."], "members": [{"member": "cell 5, site 167, Zn 69 (3 O and 1 H)", "note": "Its form is shallow in r²SCAN, and may ionise in a larger cell. Its form is of a sort that in HSE06 is almost never as stable as charge +1, except in Ga-rich films with no In.", "r²SCAN": 28.4, "LAK": 29.1, "HSE06": 28.8}, {"note": "Its form is shallow in r²SCAN, and may ionise in a larger cell. Its form leaves a lasting rearrangement of the film. Its form lies over another that a wider search found at its site. Its form is of a sort that in HSE06 is almost never as stable as charge +1, except in Ga-rich films with no In.", "r²SCAN": 28.8, "LAK": 29.1, "HSE06": 29.5}], "agreement": {"margin": 0.2, "all methods": {"on_each_member's_sign": {"agree": 2, "disagree": 0}, "on_each_pair's_order": {"agree": 0, "disagree": 0, "too_close_to_tell": 1}}, "LAK against r²SCAN": {"on_each_member's_sign": {"agree": 2, "disagree": 0}, "on_each_pair's_order": {"agree": 0, "disagree": 0, "too_close_to_tell": 1}, "mean_difference": 0.5, "mean_absolute_difference_as_percent_of_the_mean_size": 1.7, "mean_absolute_difference_in_changes_between_members_as_percent_of_their_mean_size": 100.0}, "HSE06 against r²SCAN": {"on_each_member's_sign": {"agree": 2, "disagree": 0}, "on_each_pair's_order": {"agree": 1, "disagree": 0}, "mean_difference": 0.55, "mean_absolute_difference_as_percent_of_the_mean_size": 1.9, "mean_absolute_difference_in_changes_between_members_as_percent_of_their_mean_size": 75.0}}}]}